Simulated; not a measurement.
{"formula": "MgTi4Pt5", "space_group": "P4/mmm", "property": "a calculation that gave no result", "of": {"calculation": "magnetocrystalline anisotropy", "settings": {"functional": "r2SCAN", "self-consistent": false}}, "method": {"name": "magnetocrystalline anisotropy, for the crystal as relaxed in r²SCAN", "program": "dft"}, "notes": ["The remaining notes are on the crystal's structure and ground state.", "r²SCAN can give a metal moments that are too large, or that the real one lacks, and can choose the wrong order."], "caution": "The crystal's structure or ground state is in some doubt; see the notes after the results.", "structure": {"cell": {"a": 2.844, "c": 19.038}, "sites": [["Mg", "1a", 0, 0, 0], ["Ti", "2g", 0, 0, 0.1971], ["Ti", "2g", 0, 0, 0.399], ["Pt", "1d", 0.5, 0.5, 0.5], ["Pt", "2h", 0.5, 0.5, 0.1004], ["Pt", "2h", 0.5, 0.5, 0.2983]], "relaxed_in": "r²SCAN", "starting_structure": "a calculated one from the Alexandria database"}, "ground_state": {"method": "r²SCAN", "program": "dft", "energy_above_hull_meV_per_atom": 14, "magnetic_order": "antiferromagnetic", "kind_of_order_is_decided_in_this_method": false}, "notes_on_the_results": {"notes": ["The anisotropy is not settled, since the spins' response to spin–orbit coupling could not be solved.", "The remaining notes are on the crystal's structure and ground state.", "The magnetic order is undecided, since the lowest states are too close to rank with confidence."]}, "run_times": {"this_calculation": ["r²SCAN single point with force-theorem magnetic anisotropy, stopped by an error (20 atoms, 169 k-points, spin-polarised): 56 s on 16 vCPUs (AMD EPYC)."]}}